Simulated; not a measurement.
{"material": "amorphous MgSrO₂ on GaN", "family": "amorphous insulators on GaN and silicon carbide", "design": {"channel": "GaN", "host": "Sr", "guest": "Mg", "share": 0.5, "nitrogen": 0}, "what": "one periodic stack of amorphous MgSrO₂ and GaN(0001), with two interfaces", "formula": "Ga120Mg30Sr30H18N120O69", "method": "Quenched from the melt with the learned potential PET-MAD, and partly relaxed in r²SCAN with the channel's inner planes held. The barriers use this stack's line-up, HSE06 edges for the channel, and dielectric-dependent PBE0 edges for the vibrating glass. The channel is two mirrored halves, whose backs are capped with hydrogen and face each other across a gap.", "check_against_measurements": {"summary": "Barriers for holes were compared with 18 photoemission values from three groups, mostly of simple oxides on GaN. A change of insulator within one group's values was 0.63 eV off, against 1.03 eV for predicting no change, but among the metal oxides alone it was hardly better than predicting no change. Barriers for electrons failed the same check (1.6 eV off, no better than no change), and oxynitrides, the interface's own dipole and the other properties are unchecked.", "properties": {"barrier for holes": {"bar": "missed, with an error in a change of 0.63 eV, where 0.5 was allowed and predicting no change gives 1.03", "least_change_taken_as_resolved": "0.65 eV"}}, "failed": {"barrier for electrons": "an error in a change of 1.63 eV, against a bar of 0.50 and 1.60 for predicting no change"}}, "known_limit": "Against 12 measured cases on GaN and SiC, ten of this method's conduction edges were within about 0.8 eV, as often high as low. MgO's was about 3 eV too low, and that of an oxide of Al and Ti 1.5 eV too high. So a change in the barrier for electrons between insulators was no better than predicting none.", "caveats": ["By our own rule, a cell is partly crystallised if its cations' strongest Bragg peak is over half a perfect crystal's. Glassy ones have 0.15 to 0.4 of it, and some lie between.", "The hybrid's gaps of these glasses can miss those of real films by about 2 eV either way. Silica's is 9.9 eV against a measured 8.9 (Afanas'ev and Stesmans, 2000), and MgO's barriers on GaN are 2.3 eV for holes and 0.1 for electrons, against a measured 1.2 and 2.8 (Supardan and colleagues, 2019)."], "against_photoemission": "This very pair wasn't compared. In the check's MgO on GaN, the insulator's conduction edge over the channel's valence edge is 2.91 eV below one group's measured value, and the barrier for holes is 1.12 eV above one group's measured value. This design may miss by another amount.", "quench_ps": 13.8, "partly_crystallised": false, "strongest_bragg_peak_of_the_cations": 0.178, "barriers_ev": {"electrons": 1.229, "holes": 0.537}, "r2scan_gap_at_one_k_point_ev": 1.464, "largest_force_left_ev_angstrom": 0.102, "structure_from_learned_potential": {"lattice_angstrom": [[9.567, 5.524, 0.0], [-9.567, 5.524, 0.0], [0.0, 0.0, 50.656]], "sites_fractional": [["Ga", 0.9975, 0.5008, 0.5552], ["Ga", 0.1634, 0.8302, 0.5539], ["Ga", 0.0058, 0.001, 0.5543], ["Ga", 0.1585, 0.3259, 0.5541], ["Ga", 0.3329, 0.668, 0.5553], ["Ga", 0.3338, 0.1726, 0.5539], ["Ga", 0.5027, 0.5009, 0.544], ["Ga", 0.6672, 0.8362, 0.553], ["Ga", 0.497, 0.004, 0.5538], ["Ga", 0.6703, 0.3386, 0.5565], ["Ga", 0.8367, 0.6682, 0.5548], ["Ga", 0.8315, 0.167, 0.5561], ["N", 0.167, 0.6642, 0.5416], ["N", 0.3306, 0.0024, 0.5412], ["N", 0.1671, 0.1676, 0.5404], ["N", 0.3312, 0.4981, 0.542], ["N", 0.499, 0.8352, 0.5416], ["N", 0.5035, 0.3339, 0.5404], ["N", 0.6693, 0.6702, 0.5407], ["N", 0.8361, 0.0029, 0.5421], ["N", 0.6672, 0.1691, 0.5424], ["N", 0.8337, 0.5023, 0.5412], ["N", 0.999, 0.8332, 0.5408], ["N", 0.9961, 0.3326, 0.5418], ["Ga", 0.166, 0.6661, 0.503], ["Ga", 0.3326, 0.9998, 0.5029], ["Ga", 0.1666, 0.1664, 0.5024], ["Ga", 0.3298, 0.4997, 0.502], ["Ga", 0.4995, 0.8338, 0.5029], ["Ga", 0.5007, 0.3299, 0.5016], ["Ga", 0.6706, 0.6702, 0.5014], ["Ga", 0.8349, 0.0019, 0.5032], ["Ga", 0.6674, 0.1672, 0.5035], ["Ga", 0.8335, 0.5001, 0.5031], ["Ga", 0.0002, 0.8336, 0.5027], ["Ga", 0.9985, 0.3331, 0.5032], ["N", 0.0, 0.5, 0.49], ["N", 0.1667, 0.8333, 0.49], ["N", 0.0, 0.0, 0.49], ["N", 0.1667, 0.3333, 0.49], ["N", 0.3333, 0.6667, 0.49], ["N", 0.3333, 0.1667, 0.49], ["N", 0.5, 0.5, 0.49], ["N", 0.6667, 0.8333, 0.49], ["N", 0.5, 0.0, 0.49], ["N", 0.6667, 0.3333, 0.49], ["N", 0.8333, 0.6667, 0.49], ["N", 0.8333, 0.1667, 0.49], ["Ga", 0.0, 0.5, 0.4513], ["Ga", 0.1667, 0.8333, 0.4513], ["Ga", 0.0, 0.0, 0.4513], ["Ga", 0.1667, 0.3333, 0.4513], ["Ga", 0.3333, 0.6667, 0.4513], ["Ga", 0.3333, 0.1667, 0.4513], ["Ga", 0.5, 0.5, 0.4513], ["Ga", 0.6667, 0.8333, 0.4513], ["Ga", 0.5, 0.0, 0.4513], ["Ga", 0.6667, 0.3333, 0.4513], ["Ga", 0.8333, 0.6667, 0.4513], ["Ga", 0.8333, 0.1667, 0.4513], ["N", 0.1667, 0.6667, 0.4387], ["N", 0.3333, 1.0, 0.4387], ["N", 0.1667, 0.1667, 0.4387], ["N", 0.3333, 0.5, 0.4387], ["N", 0.5, 0.8333, 0.4387], ["N", 0.5, 0.3333, 0.4387], ["N", 0.6667, 0.6667, 0.4387], ["N", 0.8333, 1.0, 0.4387], ["N", 0.6667, 0.1667, 0.4387], ["N", 0.8333, 0.5, 0.4387], ["N", 0.0, 0.8333, 0.4387], ["N", 1.0, 0.3333, 0.4387], ["Ga", 0.1667, 0.6667, 0.4001], ["Ga", 0.3333, 1.0, 0.4001], ["Ga", 0.1667, 0.1667, 0.4001], ["Ga", 0.3333, 0.5, 0.4001], ["Ga", 0.5, 0.8333, 0.4001], ["Ga", 0.5, 0.3333, 0.4001], ["Ga", 0.6667, 0.6667, 0.4001], ["Ga", 0.8333, 1.0, 0.4001], ["Ga", 0.6667, 0.1667, 0.4001], ["Ga", 0.8333, 0.5, 0.4001], ["Ga", 0.0, 0.8333, 0.4001], ["Ga", 1.0, 0.3333, 0.4001], ["N", 0.0, 0.5, 0.3874], ["N", 0.1667, 0.8333, 0.3874], ["N", 0.0, 0.0, 0.3874], ["N", 0.1667, 0.3333, 0.3874], ["N", 0.3333, 0.6667, 0.3874], ["N", 0.3333, 0.1667, 0.3874], ["N", 0.5, 0.5, 0.3874], ["N", 0.6667, 0.8333, 0.3874], ["N", 0.5, 0.0, 0.3874], ["N", 0.6667, 0.3333, 0.3874], ["N", 0.8333, 0.6667, 0.3874], ["N", 0.8333, 0.1667, 0.3874], ["Ga", 0.0, 0.5, 0.3488], ["Ga", 0.1667, 0.8333, 0.3488], ["Ga", 0.0, 0.0, 0.3488], ["Ga", 0.1667, 0.3333, 0.3488], ["Ga", 0.3333, 0.6667, 0.3488], ["Ga", 0.3333, 0.1667, 0.3488], ["Ga", 0.5, 0.5, 0.3488], ["Ga", 0.6667, 0.8333, 0.3488], ["Ga", 0.5, 0.0, 0.3488], ["Ga", 0.6667, 0.3333, 0.3488], ["Ga", 0.8333, 0.6667, 0.3488], ["Ga", 0.8333, 0.1667, 0.3488], ["N", 0.1667, 0.6667, 0.3362], ["N", 0.3333, 1.0, 0.3362], ["N", 0.1667, 0.1667, 0.3362], ["N", 0.3333, 0.5, 0.3362], ["N", 0.5, 0.8333, 0.3362], ["N", 0.5, 0.3333, 0.3362], ["N", 0.6667, 0.6667, 0.3362], ["N", 0.8333, 1.0, 0.3362], ["N", 0.6667, 0.1667, 0.3362], ["N", 0.8333, 0.5, 0.3362], ["N", 0.0, 0.8333, 0.3362], ["N", 1.0, 0.3333, 0.3362], ["H", 0.3333, 1.0, 0.316], ["H", 0.1667, 0.1667, 0.316], ["H", 0.3333, 0.5, 0.316], ["H", 0.5, 0.8333, 0.316], ["H", 0.6667, 0.6667, 0.316], ["H", 0.6667, 0.1667, 0.316], ["H", 0.8333, 0.5, 0.316], ["H", 0.0, 0.8333, 0.316], ["H", 1.0, 0.3333, 0.316], ["Ga", 0.9992, 0.4975, 0.9992], ["Ga", 0.1701, 0.8326, 0.9991], ["Ga", 0.0045, 0.9996, 0.9982], ["Ga", 0.1706, 0.3283, 0.0002], ["Ga", 0.3283, 0.6631, 0.0014], ["Ga", 0.3378, 0.1683, 0.9982], ["Ga", 0.498, 0.5077, 0.0005], ["Ga", 0.6643, 0.8481, 0.0011], ["Ga", 0.5163, 0.9938, 0.0004], ["Ga", 0.6658, 0.3396, 0.9993], ["Ga", 0.8392, 0.6726, 0.9982], ["Ga", 0.8294, 0.1638, 0.0097], ["N", 0.1616, 0.6635, 0.0129], ["N", 0.345, 0.0004, 0.0105], ["N", 0.1689, 0.1621, 0.0127], ["N", 0.3294, 0.4968, 0.0137], ["N", 0.493, 0.8249, 0.0155], ["N", 0.5001, 0.3387, 0.0122], ["N", 0.6712, 0.6773, 0.011], ["N", 0.8393, 0.0007, 0.0139], ["N", 0.6656, 0.1728, 0.0133], ["N", 0.8343, 0.5032, 0.0121], ["N", 0.0034, 0.8351, 0.0121], ["N", 0.0016, 0.3307, 0.0129], ["Ga", 0.1661, 0.6669, 0.0511], ["Ga", 0.3345, 1.0, 0.0501], ["Ga", 0.167, 0.1656, 0.0509], ["Ga", 0.3333, 0.4998, 0.0516], ["Ga", 0.4987, 0.832, 0.0527], ["Ga", 0.4992, 0.3336, 0.0508], ["Ga", 0.6678, 0.6678, 0.0505], ["Ga", 0.8348, 0.9972, 0.0526], ["Ga", 0.6635, 0.1677, 0.0525], ["Ga", 0.8338, 0.501, 0.0507], ["Ga", 0.0004, 0.8333, 0.0506], ["Ga", 0.0036, 0.3363, 0.0521], ["N", 0.0, 0.5, 0.0639], ["N", 0.1667, 0.8333, 0.0639], ["N", 0.0, 0.0, 0.0639], ["N", 0.1667, 0.3333, 0.0639], ["N", 0.3333, 0.6667, 0.0639], ["N", 0.3333, 0.1667, 0.0639], ["N", 0.5, 0.5, 0.0639], ["N", 0.6667, 0.8333, 0.0639], ["N", 0.5, 0.0, 0.0639], ["N", 0.6667, 0.3333, 0.0639], ["N", 0.8333, 0.6667, 0.0639], ["N", 0.8333, 0.1667, 0.0639], ["Ga", 0.0, 0.5, 0.1025], ["Ga", 0.1667, 0.8333, 0.1025], ["Ga", 0.0, 0.0, 0.1025], ["Ga", 0.1667, 0.3333, 0.1025], ["Ga", 0.3333, 0.6667, 0.1025], ["Ga", 0.3333, 0.1667, 0.1025], ["Ga", 0.5, 0.5, 0.1025], ["Ga", 0.6667, 0.8333, 0.1025], ["Ga", 0.5, 0.0, 0.1025], ["Ga", 0.6667, 0.3333, 0.1025], ["Ga", 0.8333, 0.6667, 0.1025], ["Ga", 0.8333, 0.1667, 0.1025], ["N", 0.1667, 0.6667, 0.1152], ["N", 0.3333, 1.0, 0.1152], ["N", 0.1667, 0.1667, 0.1152], ["N", 0.3333, 0.5, 0.1152], ["N", 0.5, 0.8333, 0.1152], ["N", 0.5, 0.3333, 0.1152], ["N", 0.6667, 0.6667, 0.1152], ["N", 0.8333, 1.0, 0.1152], ["N", 0.6667, 0.1667, 0.1152], ["N", 0.8333, 0.5, 0.1152], ["N", 0.0, 0.8333, 0.1152], ["N", 1.0, 0.3333, 0.1152], ["Ga", 0.1667, 0.6667, 0.1538], ["Ga", 0.3333, 1.0, 0.1538], ["Ga", 0.1667, 0.1667, 0.1538], ["Ga", 0.3333, 0.5, 0.1538], ["Ga", 0.5, 0.8333, 0.1538], ["Ga", 0.5, 0.3333, 0.1538], ["Ga", 0.6667, 0.6667, 0.1538], ["Ga", 0.8333, 1.0, 0.1538], ["Ga", 0.6667, 0.1667, 0.1538], ["Ga", 0.8333, 0.5, 0.1538], ["Ga", 0.0, 0.8333, 0.1538], ["Ga", 1.0, 0.3333, 0.1538], ["N", 0.0, 0.5, 0.1664], ["N", 0.1667, 0.8333, 0.1664], ["N", 0.0, 0.0, 0.1664], ["N", 0.1667, 0.3333, 0.1664], ["N", 0.3333, 0.6667, 0.1664], ["N", 0.3333, 0.1667, 0.1664], ["N", 0.5, 0.5, 0.1664], ["N", 0.6667, 0.8333, 0.1664], ["N", 0.5, 0.0, 0.1664], ["N", 0.6667, 0.3333, 0.1664], ["N", 0.8333, 0.6667, 0.1664], ["N", 0.8333, 0.1667, 0.1664], ["Ga", 0.0, 0.5, 0.2051], ["Ga", 0.1667, 0.8333, 0.2051], ["Ga", 0.0, 0.0, 0.2051], ["Ga", 0.1667, 0.3333, 0.2051], ["Ga", 0.3333, 0.6667, 0.2051], ["Ga", 0.3333, 0.1667, 0.2051], ["Ga", 0.5, 0.5, 0.2051], ["Ga", 0.6667, 0.8333, 0.2051], ["Ga", 0.5, 0.0, 0.2051], ["Ga", 0.6667, 0.3333, 0.2051], ["Ga", 0.8333, 0.6667, 0.2051], ["Ga", 0.8333, 0.1667, 0.2051], ["N", 0.1667, 0.6667, 0.2177], ["N", 0.3333, 1.0, 0.2177], ["N", 0.1667, 0.1667, 0.2177], ["N", 0.3333, 0.5, 0.2177], ["N", 0.5, 0.8333, 0.2177], ["N", 0.5, 0.3333, 0.2177], ["N", 0.6667, 0.6667, 0.2177], ["N", 0.8333, 1.0, 0.2177], ["N", 0.6667, 0.1667, 0.2177], ["N", 0.8333, 0.5, 0.2177], ["N", 0.0, 0.8333, 0.2177], ["N", 1.0, 0.3333, 0.2177], ["H", 0.3333, 1.0, 0.2379], ["H", 0.1667, 0.1667, 0.2379], ["H", 0.3333, 0.5, 0.2379], ["H", 0.5, 0.8333, 0.2379], ["H", 0.6667, 0.6667, 0.2379], ["H", 0.6667, 0.1667, 0.2379], ["H", 0.8333, 0.5, 0.2379], ["H", 0.0, 0.8333, 0.2379], ["H", 1.0, 0.3333, 0.2379], ["Mg", 0.3038, 0.9985, 0.9445], ["Mg", 0.0115, 0.0181, 0.8269], ["O", 0.1804, 0.2328, 0.7612], ["Sr", 0.4821, 0.3527, 0.655], ["O", 0.8359, 0.667, 0.9608], ["O", 0.2005, 0.9975, 0.6317], ["O", 0.249, 0.8387, 0.8632], ["O", 0.3412, 0.1896, 0.5898], ["Sr", 0.5273, 0.7999, 0.9364], ["O", 0.166, 0.0089, 0.9185], ["Mg", 0.7158, 0.9512, 0.8588], ["Mg", 0.831, 0.4176, 0.9435], ["O", 0.8465, 0.8847, 0.8479], ["Sr", 0.992, 0.0124, 0.8871], ["Sr", 0.62, 0.3099, 0.708], ["O", 0.9702, 0.6713, 0.6367], ["Mg", 0.7208, 0.7217, 0.6112], ["O", 0.8014, 0.149, 0.8674], ["O", 0.9871, 0.4906, 0.5914], ["Sr", 0.3989, 0.7303, 0.8727], ["O", 0.1307, 0.3537, 0.6988], ["Mg", 0.1787, 0.1534, 0.6122], ["O", 0.8238, 0.2901, 0.7925], ["O", 0.6239, 0.8885, 0.8938], ["O", 0.3429, 0.5917, 0.6642], ["O", 0.6748, 0.3533, 0.5918], ["O", 0.4839, 0.4376, 0.7044], ["Mg", 0.2344, 0.9989, 0.6693], ["O", 0.9149, 0.2511, 0.7437], ["O", 0.1735, 0.3187, 0.9639], ["O", 0.9898, 0.4612, 0.9638], ["Mg", 0.212, 0.8854, 0.8978], ["O", 0.7851, 0.1677, 0.6797], ["O", 0.3865, 0.5335, 0.8439], ["Sr", 0.7012, 0.6693, 0.7433], ["Sr", 0.5235, 0.9786, 0.6836], ["O", 0.4675, 0.2562, 0.8103], ["Mg", 0.0586, 0.0293, 0.7711], ["Sr", 0.3571, 0.675, 0.8045], ["O", 0.67, 0.8383, 0.5896], ["O", 0.0618, 0.4476, 0.8726], ["O", 0.8741, 0.8509, 0.7715], ["Sr", 0.7199, 0.9299, 0.7893], ["O", 0.1676, 0.9642, 0.7467], ["Sr", 0.8594, 0.9855, 0.6748], ["O", 0.0347, 0.4068, 0.643], ["O", 0.835, 0.6734, 0.5908], ["Sr", 0.9561, 0.2854, 0.8324], ["O", 0.5809, 0.5935, 0.6342], ["Sr", 0.3323, 0.8542, 0.7407], ["Mg", 0.0093, 0.2468, 0.7751], ["O", 0.0503, 0.2132, 0.9133], ["Sr", 0.019, 0.6312, 0.8616], ["O", 0.3532, 0.6661, 0.5915], ["Mg", 0.6517, 0.5176, 0.9541], ["O", 0.1372, 0.4317, 0.7938], ["Sr", 0.1641, 0.6434, 0.9346], ["Sr", 0.3492, 0.0055, 0.8271], ["O", 0.5008, 0.534, 0.964], ["Sr", 0.6102, 0.0962, 0.8982], ["Mg", 0.0157, 0.843, 0.6147], ["Mg", 0.8321, 0.5136, 0.6116], ["O", 0.1205, 0.1772, 0.8518], ["O", 0.3297, 0.8739, 0.7891], ["Mg", 0.4543, 0.602, 0.6979], ["O", 0.4798, 0.9981, 0.5904], ["O", 0.3794, 0.9172, 0.9197], ["O", 0.9083, 0.4462, 0.6993], ["Mg", 0.0749, 0.87, 0.7137], ["Sr", 0.649, 0.1726, 0.6204], ["O", 0.6401, 0.7667, 0.6872], ["Sr", 0.3767, 0.1295, 0.7691], ["Sr", 0.2447, 0.387, 0.8805], ["O", 0.8939, 0.6989, 0.7154], ["O", 0.0808, 0.0093, 0.6893], ["O", 0.8358, 0.1607, 0.594], ["Sr", 0.2057, 0.4694, 0.7441], ["O", 0.9529, 0.1054, 0.8009], ["O", 0.0157, 0.0048, 0.5907], ["Mg", 0.1871, 0.3928, 0.6609], ["Mg", 0.3123, 0.0068, 0.6014], ["O", 0.3281, 0.161, 0.9625], ["O", 0.1619, 0.8309, 0.9631], ["Sr", 0.2767, 0.3081, 0.8126], ["Mg", 0.3233, 0.4944, 0.9495], ["Mg", 0.9364, 0.2829, 0.8927], ["O", 0.3427, 0.5776, 0.9144], ["O", 0.5584, 0.669, 0.7859], ["Mg", 0.8467, 0.9943, 0.6043], ["O", 0.6421, 0.9695, 0.9745], ["O", 0.1497, 0.3131, 0.5901], ["Mg", 0.1636, 0.1521, 0.9433], ["O", 0.0757, 0.603, 0.7546], ["O", 0.991, 0.9997, 0.9618], ["Sr", 0.0586, 0.7817, 0.7837], ["O", 0.7397, 0.4326, 0.7518], ["Sr", 0.8077, 0.653, 0.6687], ["O", 0.257, 0.2985, 0.6397], ["O", 0.4347, 0.1424, 0.6782], ["Mg", 0.7456, 0.2461, 0.7562], ["O", 0.6649, 0.3576, 0.9631], ["O", 0.5639, 0.8507, 0.8334], ["O", 0.7252, 0.3943, 0.6475], ["Mg", 0.8666, 0.3648, 0.6636], ["Mg", 0.5073, 0.8473, 0.6032], ["Sr", 0.7028, 0.4156, 0.7993], ["Mg", 0.0056, 0.826, 0.9424], ["Mg", 0.9944, 0.4837, 0.7865], ["O", 0.5427, 0.8971, 0.6401], ["Mg", 0.5378, 0.7256, 0.6529], ["Sr", 0.6262, 0.6675, 0.8306], ["O", 0.8102, 0.2769, 0.92], ["Sr", 0.3812, 0.4668, 0.6048], ["Sr", 0.1657, 0.6596, 0.6206], ["Sr", 0.2355, 0.2152, 0.7127], ["Sr", 0.923, 0.1954, 0.9514], ["Mg", 0.9311, 0.2813, 0.7067], ["O", 0.1551, 0.0123, 0.8052], ["O", 0.0256, 0.7234, 0.9091], ["O", 0.8518, 0.8778, 0.6337], ["O", 0.3626, 0.6723, 0.7218], ["Mg", 0.9138, 0.5488, 0.731], ["O", 0.232, 0.8538, 0.695], ["O", 0.5568, 0.117, 0.741], ["O", 0.161, 0.8284, 0.5896], ["Mg", 0.0038, 0.3368, 0.6063], ["O", 0.3329, 0.662, 0.966], ["O", 0.9459, 0.577, 0.8149], ["Sr", 0.1654, 0.6184, 0.6884]]}, "structure_after_r2scan": {"lattice_angstrom": [[9.567, 5.524, 0.0], [-9.567, 5.524, 0.0], [0.0, 0.0, 50.656]], "sites_fractional": [["Ga", 0.9976, 0.4989, 0.5553], ["Ga", 0.1629, 0.8282, 0.5538], ["Ga", 0.0055, 0.9994, 0.5543], ["Ga", 0.1582, 0.3239, 0.5542], ["Ga", 0.3323, 0.6667, 0.5552], ["Ga", 0.3334, 0.1706, 0.5541], ["Ga", 0.5022, 0.4993, 0.5447], ["Ga", 0.6671, 0.8346, 0.5528], ["Ga", 0.4972, 0.0025, 0.554], ["Ga", 0.6705, 0.3359, 0.5569], ["Ga", 0.8365, 0.6661, 0.5544], ["Ga", 0.8312, 0.1652, 0.5564], ["N", 0.1664, 0.6625, 0.5414], ["N", 0.3308, 0.0008, 0.5413], ["N", 0.1671, 0.166, 0.5403], ["N", 0.3309, 0.4967, 0.542], ["N", 0.4988, 0.8339, 0.5415], ["N", 0.5037, 0.3327, 0.5408], ["N", 0.6689, 0.6685, 0.5406], ["N", 0.8361, 0.0016, 0.542], ["N", 0.6672, 0.1672, 0.5424], ["N", 0.8334, 0.4998, 0.5413], ["N", 0.999, 0.8319, 0.5407], ["N", 0.9958, 0.3308, 0.5418], ["Ga", 0.1659, 0.6658, 0.5032], ["Ga", 0.3327, 0.9996, 0.5031], ["Ga", 0.1665, 0.1662, 0.5026], ["Ga", 0.3298, 0.4996, 0.5023], ["Ga", 0.4994, 0.8338, 0.503], ["Ga", 0.5009, 0.3299, 0.502], ["Ga", 0.6703, 0.6697, 0.5017], ["Ga", 0.835, 0.0019, 0.5033], ["Ga", 0.6675, 0.167, 0.5037], ["Ga", 0.8335, 0.4997, 0.5033], ["Ga", 0.0003, 0.8336, 0.5028], ["Ga", 0.9983, 0.3329, 0.5034], ["N", 0.0, 0.5, 0.49], ["N", 0.1667, 0.8333, 0.49], ["N", 0.0, 0.0, 0.49], ["N", 0.1667, 0.3333, 0.49], ["N", 0.3333, 0.6667, 0.49], ["N", 0.3333, 0.1667, 0.49], ["N", 0.5, 0.5, 0.49], ["N", 0.6667, 0.8333, 0.49], ["N", 0.5, 0.0, 0.49], ["N", 0.6667, 0.3333, 0.49], ["N", 0.8333, 0.6667, 0.49], ["N", 0.8333, 0.1667, 0.49], ["Ga", 0.0, 0.5, 0.4513], ["Ga", 0.1667, 0.8333, 0.4513], ["Ga", 0.0, 0.0, 0.4513], ["Ga", 0.1667, 0.3333, 0.4513], ["Ga", 0.3333, 0.6667, 0.4513], ["Ga", 0.3333, 0.1667, 0.4513], ["Ga", 0.5, 0.5, 0.4513], ["Ga", 0.6667, 0.8333, 0.4513], ["Ga", 0.5, 0.0, 0.4513], ["Ga", 0.6667, 0.3333, 0.4513], ["Ga", 0.8333, 0.6667, 0.4513], ["Ga", 0.8333, 0.1667, 0.4513], ["N", 0.1667, 0.6667, 0.4387], ["N", 0.3333, 1.0, 0.4387], ["N", 0.1667, 0.1667, 0.4387], ["N", 0.3333, 0.5, 0.4387], ["N", 0.5, 0.8333, 0.4387], ["N", 0.5, 0.3333, 0.4387], ["N", 0.6667, 0.6667, 0.4387], ["N", 0.8333, 1.0, 0.4387], ["N", 0.6667, 0.1667, 0.4387], ["N", 0.8333, 0.5, 0.4387], ["N", 0.0, 0.8333, 0.4387], ["N", 1.0, 0.3333, 0.4387], ["Ga", 0.1667, 0.6667, 0.4001], ["Ga", 0.3333, 1.0, 0.4001], ["Ga", 0.1667, 0.1667, 0.4001], ["Ga", 0.3333, 0.5, 0.4001], ["Ga", 0.5, 0.8333, 0.4001], ["Ga", 0.5, 0.3333, 0.4001], ["Ga", 0.6667, 0.6667, 0.4001], ["Ga", 0.8333, 1.0, 0.4001], ["Ga", 0.6667, 0.1667, 0.4001], ["Ga", 0.8333, 0.5, 0.4001], ["Ga", 0.0, 0.8333, 0.4001], ["Ga", 1.0, 0.3333, 0.4001], ["N", 0.0, 0.5, 0.3874], ["N", 0.1667, 0.8333, 0.3874], ["N", 0.0, 0.0, 0.3874], ["N", 0.1667, 0.3333, 0.3874], ["N", 0.3333, 0.6667, 0.3874], ["N", 0.3333, 0.1667, 0.3874], ["N", 0.5, 0.5, 0.3874], ["N", 0.6667, 0.8333, 0.3874], ["N", 0.5, 0.0, 0.3874], ["N", 0.6667, 0.3333, 0.3874], ["N", 0.8333, 0.6667, 0.3874], ["N", 0.8333, 0.1667, 0.3874], ["Ga", 0.0, 0.5, 0.3488], ["Ga", 0.1667, 0.8333, 0.3488], ["Ga", 0.0, 0.0, 0.3488], ["Ga", 0.1667, 0.3333, 0.3488], ["Ga", 0.3333, 0.6667, 0.3488], ["Ga", 0.3333, 0.1667, 0.3488], ["Ga", 0.5, 0.5, 0.3488], ["Ga", 0.6667, 0.8333, 0.3488], ["Ga", 0.5, 0.0, 0.3488], ["Ga", 0.6667, 0.3333, 0.3488], ["Ga", 0.8333, 0.6667, 0.3488], ["Ga", 0.8333, 0.1667, 0.3488], ["N", 0.1667, 0.6667, 0.3362], ["N", 0.3333, 1.0, 0.3362], ["N", 0.1667, 0.1667, 0.3362], ["N", 0.3333, 0.5, 0.3362], ["N", 0.5, 0.8333, 0.3362], ["N", 0.5, 0.3333, 0.3362], ["N", 0.6667, 0.6667, 0.3362], ["N", 0.8333, 1.0, 0.3362], ["N", 0.6667, 0.1667, 0.3362], ["N", 0.8333, 0.5, 0.3362], ["N", 0.0, 0.8333, 0.3362], ["N", 1.0, 0.3333, 0.3362], ["H", 0.3333, 1.0, 0.316], ["H", 0.1667, 0.1667, 0.316], ["H", 0.3333, 0.5, 0.316], ["H", 0.5, 0.8333, 0.316], ["H", 0.6667, 0.6667, 0.316], ["H", 0.6667, 0.1667, 0.316], ["H", 0.8333, 0.5, 0.316], ["H", 0.0, 0.8333, 0.316], ["H", 1.0, 0.3333, 0.316], ["Ga", 0.9979, 0.4968, 0.9987], ["Ga", 0.1695, 0.8325, 0.9987], ["Ga", 0.0043, 0.9995, 0.9979], ["Ga", 0.17, 0.3283, 0.9996], ["Ga", 0.3276, 0.6632, 0.0009], ["Ga", 0.3376, 0.1684, 0.9978], ["Ga", 0.4972, 0.5074, 0.0002], ["Ga", 0.6637, 0.8478, 0.0007], ["Ga", 0.5161, 0.9941, 0.0001], ["Ga", 0.6649, 0.3407, 0.9992], ["Ga", 0.8395, 0.6741, 0.9982], ["Ga", 0.8298, 0.1647, 0.0089], ["N", 0.1608, 0.6633, 0.0126], ["N", 0.3445, 0.0004, 0.0104], ["N", 0.1688, 0.1625, 0.0125], ["N", 0.3291, 0.497, 0.0134], ["N", 0.4929, 0.825, 0.0153], ["N", 0.4993, 0.3386, 0.0122], ["N", 0.6706, 0.6772, 0.011], ["N", 0.8388, 0.001, 0.0136], ["N", 0.6658, 0.1732, 0.013], ["N", 0.8342, 0.5036, 0.012], ["N", 0.0041, 0.8361, 0.0121], ["N", 0.002, 0.3313, 0.0127], ["Ga", 0.1658, 0.6668, 0.0508], ["Ga", 0.3345, 1.0, 0.0499], ["Ga", 0.167, 0.1657, 0.0506], ["Ga", 0.3331, 0.4997, 0.0514], ["Ga", 0.4985, 0.8318, 0.0525], ["Ga", 0.499, 0.3337, 0.0507], ["Ga", 0.6676, 0.668, 0.0503], ["Ga", 0.8348, 0.9974, 0.0523], ["Ga", 0.6635, 0.1678, 0.0522], ["Ga", 0.8338, 0.5012, 0.0505], ["Ga", 0.0005, 0.8335, 0.0505], ["Ga", 0.0036, 0.3363, 0.0518], ["N", 0.0, 0.5, 0.0639], ["N", 0.1667, 0.8333, 0.0639], ["N", 0.0, 0.0, 0.0639], ["N", 0.1667, 0.3333, 0.0639], ["N", 0.3333, 0.6667, 0.0639], ["N", 0.3333, 0.1667, 0.0639], ["N", 0.5, 0.5, 0.0639], ["N", 0.6667, 0.8333, 0.0639], ["N", 0.5, 0.0, 0.0639], ["N", 0.6667, 0.3333, 0.0639], ["N", 0.8333, 0.6667, 0.0639], ["N", 0.8333, 0.1667, 0.0639], ["Ga", 0.0, 0.5, 0.1025], ["Ga", 0.1667, 0.8333, 0.1025], ["Ga", 0.0, 0.0, 0.1025], ["Ga", 0.1667, 0.3333, 0.1025], ["Ga", 0.3333, 0.6667, 0.1025], ["Ga", 0.3333, 0.1667, 0.1025], ["Ga", 0.5, 0.5, 0.1025], ["Ga", 0.6667, 0.8333, 0.1025], ["Ga", 0.5, 0.0, 0.1025], ["Ga", 0.6667, 0.3333, 0.1025], ["Ga", 0.8333, 0.6667, 0.1025], ["Ga", 0.8333, 0.1667, 0.1025], ["N", 0.1667, 0.6667, 0.1152], ["N", 0.3333, 1.0, 0.1152], ["N", 0.1667, 0.1667, 0.1152], ["N", 0.3333, 0.5, 0.1152], ["N", 0.5, 0.8333, 0.1152], ["N", 0.5, 0.3333, 0.1152], ["N", 0.6667, 0.6667, 0.1152], ["N", 0.8333, 1.0, 0.1152], ["N", 0.6667, 0.1667, 0.1152], ["N", 0.8333, 0.5, 0.1152], ["N", 0.0, 0.8333, 0.1152], ["N", 1.0, 0.3333, 0.1152], ["Ga", 0.1667, 0.6667, 0.1538], ["Ga", 0.3333, 1.0, 0.1538], ["Ga", 0.1667, 0.1667, 0.1538], ["Ga", 0.3333, 0.5, 0.1538], ["Ga", 0.5, 0.8333, 0.1538], ["Ga", 0.5, 0.3333, 0.1538], ["Ga", 0.6667, 0.6667, 0.1538], ["Ga", 0.8333, 1.0, 0.1538], ["Ga", 0.6667, 0.1667, 0.1538], ["Ga", 0.8333, 0.5, 0.1538], ["Ga", 0.0, 0.8333, 0.1538], ["Ga", 1.0, 0.3333, 0.1538], ["N", 0.0, 0.5, 0.1664], ["N", 0.1667, 0.8333, 0.1664], ["N", 0.0, 0.0, 0.1664], ["N", 0.1667, 0.3333, 0.1664], ["N", 0.3333, 0.6667, 0.1664], ["N", 0.3333, 0.1667, 0.1664], ["N", 0.5, 0.5, 0.1664], ["N", 0.6667, 0.8333, 0.1664], ["N", 0.5, 0.0, 0.1664], ["N", 0.6667, 0.3333, 0.1664], ["N", 0.8333, 0.6667, 0.1664], ["N", 0.8333, 0.1667, 0.1664], ["Ga", 0.0, 0.5, 0.2051], ["Ga", 0.1667, 0.8333, 0.2051], ["Ga", 0.0, 0.0, 0.2051], ["Ga", 0.1667, 0.3333, 0.2051], ["Ga", 0.3333, 0.6667, 0.2051], ["Ga", 0.3333, 0.1667, 0.2051], ["Ga", 0.5, 0.5, 0.2051], ["Ga", 0.6667, 0.8333, 0.2051], ["Ga", 0.5, 0.0, 0.2051], ["Ga", 0.6667, 0.3333, 0.2051], ["Ga", 0.8333, 0.6667, 0.2051], ["Ga", 0.8333, 0.1667, 0.2051], ["N", 0.1667, 0.6667, 0.2177], ["N", 0.3333, 1.0, 0.2177], ["N", 0.1667, 0.1667, 0.2177], ["N", 0.3333, 0.5, 0.2177], ["N", 0.5, 0.8333, 0.2177], ["N", 0.5, 0.3333, 0.2177], ["N", 0.6667, 0.6667, 0.2177], ["N", 0.8333, 1.0, 0.2177], ["N", 0.6667, 0.1667, 0.2177], ["N", 0.8333, 0.5, 0.2177], ["N", 0.0, 0.8333, 0.2177], ["N", 1.0, 0.3333, 0.2177], ["H", 0.3333, 1.0, 0.2379], ["H", 0.1667, 0.1667, 0.2379], ["H", 0.3333, 0.5, 0.2379], ["H", 0.5, 0.8333, 0.2379], ["H", 0.6667, 0.6667, 0.2379], ["H", 0.6667, 0.1667, 0.2379], ["H", 0.8333, 0.5, 0.2379], ["H", 0.0, 0.8333, 0.2379], ["H", 1.0, 0.3333, 0.2379], ["Mg", 0.3044, 0.9975, 0.9441], ["Mg", 0.0058, 0.0128, 0.8255], ["O", 0.1821, 0.2308, 0.7607], ["Sr", 0.481, 0.343, 0.6543], ["O", 0.8371, 0.6734, 0.9612], ["O", 0.1985, 0.9909, 0.6314], ["O", 0.2471, 0.832, 0.863], ["O", 0.339, 0.1845, 0.5898], ["Sr", 0.5214, 0.8031, 0.9355], ["O", 0.1696, 0.0101, 0.9179], ["Mg", 0.7152, 0.9471, 0.8574], ["Mg", 0.8224, 0.402, 0.9433], ["O", 0.8466, 0.8793, 0.8476], ["Sr", 0.9948, 0.0094, 0.8857], ["Sr", 0.6177, 0.2982, 0.7068], ["O", 0.9668, 0.666, 0.6358], ["Mg", 0.7202, 0.7157, 0.6107], ["O", 0.7977, 0.1462, 0.8656], ["O", 0.9889, 0.4872, 0.5914], ["Sr", 0.4005, 0.7256, 0.8718], ["O", 0.1338, 0.3486, 0.7008], ["Mg", 0.1767, 0.147, 0.6125], ["O", 0.8403, 0.2927, 0.7887], ["O", 0.6235, 0.887, 0.893], ["O", 0.343, 0.582, 0.6634], ["O", 0.6771, 0.3448, 0.5922], ["O", 0.4815, 0.4265, 0.7037], ["Mg", 0.2364, 0.989, 0.6687], ["O", 0.8733, 0.1727, 0.7428], ["O", 0.1715, 0.3168, 0.9633], ["O", 0.9839, 0.4553, 0.9634], ["Mg", 0.2108, 0.8817, 0.8974], ["O", 0.7888, 0.1544, 0.6786], ["O", 0.3895, 0.5303, 0.8429], ["Sr", 0.6971, 0.6569, 0.7406], ["Sr", 0.5227, 0.9644, 0.6843], ["O", 0.4694, 0.2475, 0.8099], ["Mg", 0.0553, 0.0262, 0.7699], ["Sr", 0.3574, 0.6785, 0.8051], ["O", 0.669, 0.834, 0.5893], ["O", 0.0578, 0.4434, 0.8717], ["O", 0.8714, 0.8417, 0.7689], ["Sr", 0.7242, 0.9341, 0.7801], ["O", 0.1659, 0.9602, 0.7454], ["Sr", 0.8597, 0.973, 0.6752], ["O", 0.036, 0.4021, 0.6434], ["O", 0.8329, 0.667, 0.5902], ["Sr", 0.9573, 0.2786, 0.8308], ["O", 0.581, 0.585, 0.6335], ["Sr", 0.3293, 0.8453, 0.7403], ["Mg", 0.0017, 0.2417, 0.773], ["O", 0.0468, 0.2084, 0.9122], ["Sr", 0.0143, 0.6275, 0.8606], ["O", 0.3506, 0.6648, 0.5913], ["Mg", 0.6547, 0.5245, 0.9539], ["O", 0.1432, 0.4286, 0.7928], ["Sr", 0.1577, 0.6371, 0.9337], ["Sr", 0.3414, 0.9995, 0.8267], ["O", 0.4994, 0.5335, 0.9638], ["Sr", 0.6042, 0.0902, 0.8956], ["Mg", 0.0142, 0.8382, 0.6146], ["Mg", 0.8326, 0.5078, 0.6115], ["O", 0.1155, 0.1755, 0.8503], ["O", 0.3246, 0.871, 0.7883], ["Mg", 0.455, 0.5912, 0.6965], ["O", 0.4807, 0.9951, 0.5905], ["O", 0.379, 0.9154, 0.9192], ["O", 0.9042, 0.4229, 0.7014], ["Mg", 0.0742, 0.8598, 0.7128], ["Sr", 0.6463, 0.1641, 0.6226], ["O", 0.6431, 0.7508, 0.6865], ["Sr", 0.3742, 0.1182, 0.769], ["Sr", 0.241, 0.3848, 0.8794], ["O", 0.8946, 0.6864, 0.7142], ["O", 0.083, 0.0008, 0.6885], ["O", 0.8339, 0.156, 0.5941], ["Sr", 0.2521, 0.478, 0.7475], ["O", 0.948, 0.0969, 0.7987], ["O", 0.0135, 0.0007, 0.5905], ["Mg", 0.1843, 0.3829, 0.6619], ["Mg", 0.312, 0.0022, 0.6015], ["O", 0.328, 0.1598, 0.9623], ["O", 0.1617, 0.8301, 0.9627], ["Sr", 0.2776, 0.3039, 0.8118], ["Mg", 0.3218, 0.4935, 0.949], ["Mg", 0.9315, 0.277, 0.8915], ["O", 0.3387, 0.5738, 0.9139], ["O", 0.5439, 0.6645, 0.7819], ["Mg", 0.845, 0.9899, 0.6047], ["O", 0.6411, 0.9684, 0.9739], ["O", 0.1474, 0.309, 0.5901], ["Mg", 0.1646, 0.1512, 0.9426], ["O", 0.0818, 0.5971, 0.7529], ["O", 0.9911, 0.9988, 0.9615], ["Sr", 0.0557, 0.7789, 0.7822], ["O", 0.7355, 0.4192, 0.7507], ["Sr", 0.8049, 0.6425, 0.6681], ["O", 0.2533, 0.2896, 0.6403], ["O", 0.4412, 0.1294, 0.6752], ["Mg", 0.7401, 0.2304, 0.7543], ["O", 0.6618, 0.3608, 0.9629], ["O", 0.5597, 0.8459, 0.8329], ["O", 0.728, 0.388, 0.6489], ["Mg", 0.868, 0.3531, 0.6648], ["Mg", 0.5067, 0.8433, 0.6033], ["Sr", 0.7065, 0.4034, 0.7983], ["Mg", 0.0055, 0.8259, 0.9421], ["Mg", 0.0068, 0.4873, 0.7858], ["O", 0.5443, 0.8891, 0.6401], ["Mg", 0.5401, 0.7179, 0.6525], ["Sr", 0.6292, 0.6731, 0.8266], ["O", 0.8023, 0.2661, 0.919], ["Sr", 0.3727, 0.4665, 0.6068], ["Sr", 0.1643, 0.6563, 0.6218], ["Sr", 0.2313, 0.2027, 0.7132], ["Sr", 0.9185, 0.1847, 0.9502], ["Mg", 0.929, 0.2588, 0.7083], ["O", 0.1511, 0.0071, 0.8042], ["O", 0.0235, 0.7229, 0.9087], ["O", 0.8501, 0.8707, 0.6333], ["O", 0.3747, 0.6725, 0.7205], ["Mg", 0.9122, 0.5377, 0.7309], ["O", 0.231, 0.842, 0.6943], ["O", 0.549, 0.1037, 0.7399], ["O", 0.1607, 0.8242, 0.5894], ["Mg", 0.0018, 0.332, 0.6066], ["O", 0.328, 0.6594, 0.9656], ["O", 0.9479, 0.5739, 0.8137], ["Sr", 0.1654, 0.6027, 0.6915]]}, "definitions": "The barrier for holes is the channel's valence edge less the insulator's, and that for electrons is the insulator's conduction edge less the channel's. By our own rule, the glass's valence edge passes over one filled level for every 20 anions, which in oxides usually puts it 0.2 to 0.7 eV under the highest, and with nitrogen can put it further. Its conduction edge passes over up to as many empty levels that are spread over fewer than ten atoms.", "run_times": ["r²SCAN and HSE06 on the channel's crystal (4 atoms): 11 s on 16 vCPUs (Intel Xeon).", "melt, quench and vibrations of the glass with PET-MAD, 6 runs (116 atoms): 2,060 to 2,735 s each on 4 vCPUs (AMD EPYC).", "r²SCAN relaxation of the glass in the DFT code, 6 runs (116 atoms): 131 to 851 s each on 16 vCPUs (AMD EPYC).", "levels of the glass in the DFT code, once with HSE06 and twice with dielectric-dependent PBE0, 6 runs (116 atoms): 345 to 571 s each on 16 vCPUs (AMD EPYC, Intel Xeon).", "melt and quench of the insulator on the channel with PET-MAD, 10 runs (297 atoms): 733 to 1,614 s each on 16 vCPUs (AMD EPYC, Intel Xeon).", "r²SCAN relaxation of the stack in the DFT code, 10 runs (387 atoms): 489 to 1,126 s each on 16 vCPUs (AMD EPYC, Intel Xeon)."]}